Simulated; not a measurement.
{"defect": "interstitial O", "place": "3.3 Å inside the electrode from interface 1", "stack": "amorphous Al₂O₃ between Mo(110) electrodes with 6.2 more O per nm²", "series": ["Interstitial O, in a stack of amorphous Al₂O₃ between Mo(110) electrodes with 6.2 more O per nm², by its depth", "Interstitial O inside the electrode, for amorphous Al₂O₃ between electrodes, by the electrode"], "model": "The clean cell has 259 atoms and an area of 112 Å², with sides of 10.3 and 10.9 Å. It repeats the electrode and the oxide with no vacuum, so it's a shorted capacitor with two interfaces, whose outer planes of metal are 19.3 Å apart. The electrode is 5 atomic planes of bcc Mo(110). It has r²SCAN's lattice. The oxide has 7 O atoms beyond its formula for each interface. So thin a glass lies partly in layers along the electrodes. The learned potential PET-MAD melted the oxide and cooled it over 19 ps to its bulk's density, with springs that kept the electrode whole and the layers from mixing. r²SCAN took one of 3 such stacks, in which less space charge was frozen than in the lowest, tried 14 local disturbances on it (none of the last round lowered it by over 0.06 eV), and relaxed its atoms and period. It is one model, and a real interface has many structures. A barrier comes from a straight line through the oxide's inner potentials, extended towards the metal, though in a glass they can bend. ", "method": "Plane-wave PAW DFT, with waves that fade out about a cutoff of 510 eV and end at 561, a shifted 2×2×1 k-mesh and 0.2 eV of Gaussian smearing, extrapolated to none. The meta-GGA r²SCAN relaxed all the atoms. The screened hybrid HSE06, the meta-GGA LAK and the GGA PBEsol are single points on its structures. Each functional's last run had a search for lower electronic states, and a free spin unless a note says otherwise. A hybrid gives the oxide the widest gap of these, and is the least suited to the metal. The learned potential PET-MAD tried it in 14 voids of this region, and relaxed 23 more starts around the best. r²SCAN relaxed 5 of the resulting forms. Before r²SCAN's lowest form was chosen, another learned potential relaxed 64 distortions of the best so far, and r²SCAN relaxed 3 of the new forms that it gave. The lattice is the clean stack's. Every formation energy includes r²SCAN's step to a 4×4×1 mesh, which is −0.01 eV. The oxide's band edges are its bulk's in the same functional, lined up by the potential at its inner atoms. A glass's lie in the tails of its bands. The cell is neutral, so any charge on the defect comes from the electrodes, whose Fermi level sets it. Every value is for this cell's 8.9 × 10¹³ defects per cm², with no correction to a lone defect. Inside the oxide that density favours smaller charges, lowers a positive defect's levels and raises a negative one's. No value has vibrations or temperature.", "known_errors": "Against 10 measured barriers for electrons, in stacks with stoichiometric interfaces, HSE06 was 1.34 eV off on average (42% of their size), mostly too low. That failed our check, as it did no better between like cases than predicting no change. Against 8 measured barriers for electrons, in stacks with oxidised interfaces, HSE06 was 0.80 eV off on average (25% of their size), mostly too low. That failed our check, as it did no better between like cases than predicting no change. A defect's shift of the barrier had the measured sign in 9 of 9 cases in HSE06, as a median over sites, though 7 of those medians were under 0.1 eV. No formation energy or size of a shift was checked. Where this model's barriers differ from a real gate's, a defect inside the oxide can take another charge there, and its energy differs by about its charge times that. In r²SCAN, doubling the cell's area (at one k-point) lowered the formation energies of charged defects inside the oxide by 0.07 to 0.21 eV in HfO₂ (four cases, averaging 3.5% of their mean size) and by 0.4 to 0.5 eV in SiO₂ (three, 23%). It moved two in amorphous Al₂O₃ by −0.1 and +0.7 eV, the second of which had rebuilt the small cell's glass, and two at an interface by up to 0.06 eV. A harder search, from other random starts, agreed within 0.02 eV in 22 of 23 sampled cases, and lowered one O vacancy in a glass by 1.4 eV (23%). Both used only PET-MAD. Further starts from another learned potential lowered 5 of 50 cases by over 0.1 eV, by a median of 0.4 eV (19%) and up to 4.8, and the method says whether this case had those. No search annealed, so a lower form can still be missed, above all in a glass.", "conventions": "A formation energy exchanges atoms with O₂ molecules. Edges and peaks count from the Fermi level, and the near atoms' places from the defect, with z rising through the oxide from interface 1 to 2. The barrier runs from the Fermi level to the oxide's conduction edge. The bands' shift fades towards a far electrode because the two are shorted. The barrier's shift follows that of the bands back to the nearer interface, and a positive one raises the electrode's effective work function.", "formation_energy_eV": {"HSE06": -0.69, "LAK": -1.03, "r²SCAN": -1.13, "PBEsol": -1.19}, "electron_barrier_of_the_clean_interface_eV": {"HSE06": 1.79, "LAK": 1.5, "r²SCAN": 1.46, "PBEsol": 1.01}, "shift_of_that_barrier_eV": {"HSE06": 0.01, "LAK": 0.01, "r²SCAN": 0.01, "PBEsol": 0.01}, "agreement_of_the_functionals": {"formation_energy": "the same sign in all, with a spread of 0.50 eV, or 50% of its mean size", "shift_of_the_barrier": "within 0.02 eV of zero in all, with a spread of 0.00 eV"}, "relaxed_structure": {"r²SCAN": {"bonds_angstrom": {"O260": {"Mo60": 2.0, "Mo41": 2.0, "Mo45": 2.2, "Mo56": 2.21, "Mo40": 2.23, "Mo61": 2.24}}, "broken_bonds_angstrom": {"Mo41–Mo60": 3.99}, "largest_move_of_a_host_atom_angstrom": {"within 5 Å": 0.38, "beyond": 0.09}, "near_atoms_angstrom": {"O260": [0.0, 0.0, 0.0], "Mo60": [0.86, -1.0, 1.5], "Mo41": [-0.94, 1.12, -1.37], "Mo45": [-0.52, -1.79, -1.15], "Mo56": [0.47, 1.88, 1.08], "Mo40": [1.9, 0.24, -1.15], "Mo61": [-1.94, -0.13, 1.1], "Mo44": [2.11, -2.48, -1.13], "Mo73": [-0.68, 0.8, 3.3], "Mo55": [3.1, 1.2, 1.13], "Mo63": [-1.72, -2.87, 1.12], "Mo28": [0.67, -0.83, -3.39], "Mo36": [1.62, 2.96, -1.17], "Mo46": [-3.2, -1.11, -1.18], "Mo57": [-2.24, 2.62, 1.02], "Mo59": [3.34, -1.47, 1.15], "Mo50": [0.93, -3.58, 1.13]}}}, "other_minima_without_the_electronic_search": {"r²SCAN": [{"eV_higher": 0.24, "bonded_to": "five Mo"}, {"eV_higher": 0.31, "bonded_to": "six Mo"}, {"eV_higher": 0.4, "bonded_to": "six Mo"}, {"eV_higher": 0.56, "bonded_to": "six Mo"}, {"eV_higher": 0.65, "bonded_to": "five Mo"}, {"eV_higher": 0.68, "bonded_to": "five Mo"}]}, "electrons": {"HSE06": {"oxide_edges_nearest_the_defect_in_the_clean_stack_eV": {"valence": -3.65, "conduction": 1.79}, "bader_charges": {"O260": -1.32, "Mo60": 0.26, "Mo41": 0.14, "Mo45": 0.17, "Mo56": 0.19, "Mo40": 0.16, "Mo61": 0.23}, "their_changes_from_the_clean_stack": {"Mo60": 0.22, "Mo41": 0.15, "Mo45": 0.18, "Mo56": 0.16, "Mo40": 0.14, "Mo61": 0.16}, "spin_on_the_near_atoms_muB": 0.0, "shift_of_the_oxide's_bands_eV_by_distance_from_that_interface": {"4 Å": 0.02, "7 Å": 0.0, "10 Å": -0.01, "13 Å": -0.01, "16 Å": -0.02}}, "LAK": {"oxide_edges_nearest_the_defect_in_the_clean_stack_eV": {"valence": -2.98, "conduction": 1.5}, "bader_charges": {"O260": -1.32, "Mo60": 0.27, "Mo41": 0.13, "Mo45": 0.16, "Mo56": 0.18, "Mo40": 0.15, "Mo61": 0.23}, "their_changes_from_the_clean_stack": {"Mo60": 0.22, "Mo41": 0.14, "Mo45": 0.17, "Mo56": 0.15, "Mo40": 0.13, "Mo61": 0.15}, "spin_on_the_near_atoms_muB": 0.0, "shift_of_the_oxide's_bands_eV_by_distance_from_that_interface": {"4 Å": 0.01, "7 Å": 0.0, "10 Å": -0.01, "13 Å": -0.01, "16 Å": -0.02}}, "r²SCAN": {"oxide_edges_nearest_the_defect_in_the_clean_stack_eV": {"valence": -2.92, "conduction": 1.46}, "bader_charges": {"O260": -1.29, "Mo60": 0.26, "Mo41": 0.15, "Mo45": 0.17, "Mo56": 0.18, "Mo40": 0.16, "Mo61": 0.22}, "their_changes_from_the_clean_stack": {"Mo60": 0.22, "Mo41": 0.15, "Mo45": 0.17, "Mo56": 0.16, "Mo40": 0.14, "Mo61": 0.16}, "spin_on_the_near_atoms_muB": 0.0, "shift_of_the_oxide's_bands_eV_by_distance_from_that_interface": {"4 Å": 0.01, "7 Å": 0.0, "10 Å": -0.01, "13 Å": -0.01, "16 Å": -0.02}}, "PBEsol": {"oxide_edges_nearest_the_defect_in_the_clean_stack_eV": {"valence": -2.6, "conduction": 1.01}, "bader_charges": {"O260": -1.25, "Mo60": 0.24, "Mo41": 0.16, "Mo45": 0.17, "Mo56": 0.18, "Mo40": 0.16, "Mo61": 0.21}, "their_changes_from_the_clean_stack": {"Mo60": 0.22, "Mo41": 0.17, "Mo45": 0.18, "Mo56": 0.16, "Mo40": 0.15, "Mo61": 0.16}, "spin_on_the_near_atoms_muB": 0.0, "shift_of_the_oxide's_bands_eV_by_distance_from_that_interface": {"4 Å": 0.01, "7 Å": 0.0, "10 Å": -0.01, "13 Å": -0.01, "16 Å": -0.02}}}, "run_times": ["survey of an interstitial's places with the learned potential PET-MAD (260 atoms): 127 s on 16 vCPUs (AMD EPYC).", "search of the defect's forms with the learned potential PET-MAD (260 atoms): 132 s on 16 vCPUs (AMD EPYC).", "relaxation with r²SCAN, 9 runs (259 to 260 atoms): 69 to 315 s each on 16 vCPUs (AMD EPYC, Intel Xeon).", "single point with r²SCAN, 4 runs (259 to 260 atoms): 272 to 795 s each on 16 vCPUs (AMD EPYC).", "relaxations with a learned potential, and not DFT (260 atoms): 9 s on one shared H100.", "single point with HSE06 (259 atoms): 155 s on one H200.", "single point with HSE06 (260 atoms): 203 s on one H100.", "single point with LAK, 2 runs (259 to 260 atoms): 894 to 1,512 s each on 16 vCPUs (AMD EPYC).", "single point with PBEsol, 2 runs (259 to 260 atoms): 379 to 500 s each on 16 vCPUs (AMD EPYC)."]}